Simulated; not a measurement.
{"material": "amorphous Si₇₁P₁₈Li₁₁ oxide", "nominal_atomic_percent": {"Li": 3.76, "O": 65.81, "P": 6.15, "Si": 24.27}, "how_its_cells_were_made": "The learned potential PET-MAD-S 1.6 cooled 6 melts of about 100 atoms (starting temperature 4200 to 4500 K) at 120 K/ps, with its pressure corrected to DFT's, to 45% of their starting temperature, and then to 300 K in a few ps. VASP, in r²SCAN+rVV10 without spin, then relaxed each glass's atoms and volume at 0 K. Springs kept the hot anions from pairing. So fast a quench leaves more disorder than a real glass has, and the composition may really crystallise or unmix.", "cell": "Number 6 of 6. One cell's values scatter about the glass's.", "atoms_in_the_cell": {"Li": 4, "O": 67, "P": 6, "Si": 25}, "structure": {"method": "A learned potential's quench, last relaxed in r²SCAN+rVV10 by our DFT code.", "cubic_cell_side_angstrom": 11.334, "positions_angstrom": {"Li": [[8.68, 0.32, 0.15], [9.46, 6.48, 0.05], [0.02, 0.33, 10.39], [4.04, 9.85, 2.27]], "O": [[2.9, 10.31, 5.14], [0.52, 1.22, 2.11], [4.36, 7.9, 6.16], [5.97, 5.67, 1.71], [7.95, 2.0, 8.33], [10.1, 1.66, 9.92], [7.36, 1.87, 0.79], [4.2, 10.08, 7.77], [7.85, 4.24, 6.18], [2.73, 1.6, 5.53], [11.12, 9.49, 2.35], [10.37, 10.57, 0.23], [9.76, 3.77, 8.1], [10.3, 7.28, 3.46], [8.0, 8.71, 3.03], [4.21, 0.1, 10.11], [5.73, 0.74, 8.08], [5.72, 5.73, 5.37], [8.24, 5.27, 0.65], [0.7, 8.76, 4.77], [11.21, 6.18, 10.95], [7.37, 3.79, 2.53], [2.02, 8.83, 7.03], [5.77, 9.79, 2.81], [4.08, 7.49, 1.97], [11.07, 10.51, 8.54], [1.23, 4.62, 4.15], [3.41, 6.44, 4.21], [4.79, 6.75, 10.92], [10.23, 1.35, 7.27], [3.66, 5.14, 9.23], [7.11, 1.55, 3.33], [2.77, 1.06, 0.57], [9.03, 6.16, 7.48], [3.26, 3.02, 7.75], [3.43, 5.45, 6.63], [10.01, 8.53, 7.11], [1.46, 1.13, 7.84], [5.56, 4.23, 7.5], [10.99, 2.56, 4.26], [1.03, 3.32, 6.43], [2.51, 2.87, 2.5], [2.16, 7.03, 10.47], [6.27, 9.83, 9.4], [2.89, 0.38, 3.09], [8.41, 7.43, 5.25], [9.57, 8.18, 0.81], [9.3, 2.15, 2.32], [0.15, 8.0, 9.22], [8.02, 6.05, 3.08], [2.46, 5.37, 1.95], [4.98, 0.64, 4.63], [3.4, 9.94, 0.6], [5.78, 3.14, 5.04], [10.34, 4.74, 5.67], [1.55, 7.61, 2.69], [6.53, 8.14, 1.07], [8.98, 9.11, 9.42], [3.84, 7.71, 8.68], [7.23, 1.14, 5.9], [7.98, 10.77, 7.69], [0.47, 10.89, 6.07], [1.75, 10.87, 10.21], [7.4, 8.21, 7.56], [0.63, 8.58, 0.23], [0.12, 3.78, 1.98], [7.68, 10.39, 1.2]], "P": [[7.46, 5.24, 1.88], [2.97, 11.04, 11.03], [7.75, 2.28, 2.13], [10.6, 9.25, 0.87], [6.97, 9.4, 2.02], [0.65, 7.37, 10.57]], "Si": [[4.25, 6.4, 5.58], [3.61, 6.64, 9.83], [3.97, 4.46, 7.8], [8.71, 7.58, 6.81], [10.87, 2.41, 2.65], [0.22, 3.82, 5.15], [7.24, 0.86, 7.5], [2.88, 6.73, 2.74], [0.11, 0.32, 7.45], [0.24, 8.26, 3.33], [5.08, 10.84, 8.89], [3.39, 0.43, 4.64], [8.7, 7.42, 3.67], [10.4, 9.06, 8.6], [6.25, 1.62, 4.74], [6.26, 4.34, 6.03], [2.14, 2.25, 6.89], [1.51, 9.7, 5.76], [1.58, 4.19, 2.61], [7.62, 9.47, 8.58], [3.6, 8.64, 7.4], [9.57, 2.2, 8.56], [2.15, 1.36, 2.03], [5.33, 7.07, 1.06], [9.25, 4.68, 6.89]]}}, "density": {"method": "The volume that VASP's r²SCAN+rVV10 gave after the learned potential's quench.", "known_error": "It was 4% from the measured density (root mean square) in 45 oxide glasses and dense films.", "g_per_cm3": 2.27}, "thermal_conductivity": {"method": "Calculated by the harmonic theory of Allen and Feldman, in r²SCAN+rVV10 without spin, by our plane-wave PAW DFT code. That relaxed the cell's atoms again at its volume, to 0.003 eV/Å, and found its force constants by perturbation theory, at 500 eV and Γ. They were interpolated to 4×4×4 wavevectors, with the long-ranged forces of the Born charges. A mode's diffusivity sums its couplings to the others by the heat flux, and we gave that sum's delta function a Gaussian's standard deviation of 1.5 meV, which is four spacings of the lower half of the modes. The modes have Bose–Einstein statistics, and the structure is frozen at every temperature. Anharmonicity, the long free paths of sound waves, any electrons' heat and a film's interfaces are left out.", "known_error": "It usually reads low, and it failed its check on films. For about 55 bulk oxide glasses at room temperature, it gave a median 0.8 of the measured value, and 0.65 to 1.1 for eight in ten. About a quarter of those were measured as diffusivities, which we multiplied by our own heat capacities. For 19 oxide and nitride films the median was 0.8 too, but that range was 0.5 to 1.6, and it predicted the changes between one laboratory's films no better than assuming none. In–Zn and In–Ga–Zn oxides read 0.45 to 0.75, and no oxide of Hf or Zr could be checked. Other temperatures are nearly unchecked, and the cold values can be much lower still, as Si₃N₄'s was at 100 K.", "at_300_k_w_per_m_k": 0.823, "along_x_y_and_z_at_300_k_w_per_m_k": [0.977, 0.782, 0.71], "by_temperature_w_per_m_k": {"100 K": 0.43, "150 K": 0.579, "200 K": 0.684, "250 K": 0.763, "300 K": 0.823, "400 K": 0.908, "500 K": 0.963, "600 K": 1.0}}, "dielectric_response": {"method": "Perturbation theory in r²SCAN+rVV10 by our DFT code, on a shifted 2×2×2 mesh, with the ions' part from the harmonic modes at Γ. One soft mode can dominate that part in a cell.", "known_error": "These weren't themselves checked against measurements. In 356 oxide cells both constants were a median 2% above those of a method in VASP, whose static constant erred by about 25% against measured oxides. That one was 1.6 to 1.8 times too high for five of nine films with much La or Zr, and only 0.4 to 0.6 of the four highest measured constants, those of Nb₂O₅, SrTa₂O₆, LaLuO₃ and a bismuth borate.", "electronic_dielectric_constant": 2.18, "static_dielectric_constant": 4.39, "mean_born_charges_e": {"Li": 1.08, "O": -1.57, "P": 3.42, "Si": 3.21}}, "run_times": ["r²SCAN+rVV10 relaxation, perturbation theory with a field and Allen–Feldman sums in our DFT code (102 atoms): 478 s on 16 vCPUs (AMD EPYC)."]}